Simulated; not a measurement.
{"subject": "Diffusion of one Ir adatom at a B step (with a triangular microfacet) of Re(0001)", "series": ["Adatoms at a B step (with a triangular microfacet) of Re(0001), in which the adatom changes", "Ir adatoms at a B step (with a triangular microfacet) of metals' close-packed faces, in which the substrate's metal changes"], "substrate": "The cell has Re₁₀₈ and one adatom, in 8.25 × 19.58 Å at 90°, and is 25.1 Å high. It was cut from the hcp crystal (a = 2.752 Å in r²SCAN+rVV10, and r²SCAN+rVV10's c/a of 1.618), with close-packed rows along x, and its lowest 54 atoms are held. The slab is the vicinal (1 0 -1 8) face, whose straight steps have no kinks and lie only four or five rows apart. The clean slab was relaxed in each semilocal method, also from one random shake, which found nothing lower by over 0.02 eV. No other reconstruction was tried, whatever the real face does.", "method": {"r²SCAN+rVV10": "Plane-wave PAW in the DFT code, with a cutoff of 570 eV (the middle of a smooth one), 4 × 2 k-points shifted off Γ, Gaussian smearing of 0.15 eV extrapolated to zero, and a dipole correction. Spin is collinear, with a free moment. Each site and saddle is converged to 0.03 eV/Å on DFT's own forces, and each saddle's DFT curvature along its path is negative or nearly zero, unless a doubt says otherwise. Forces had an SCF tolerance of 1e-6 eV an atom, which is looser than the default. Each energy had the default, and the program's search for lower electronic states.", "PBEsol": "Converged in the same way at its own lattice constant (-0.0%), with a cutoff of 420 eV. Its points began at r²SCAN+rVV10's, and it had no search of its own for other sites or paths.", "RPBE": "Converged in the same way at its own lattice constant (+1.2%), with a cutoff of 420 eV. Its points began at r²SCAN+rVV10's, and it had no search of its own for other sites or paths.", "search": "The learned potential PET-MAD-S v1.6.0, corrected to this case's 42 r²SCAN+rVV10 points, proposed the structures. From 17 unlike places it found 11 sites and traced 13 paths between sites, and 3 exchanges with one surface atom, of which DFT followed the lowest if it came within about 0.6 eV of the hops. Every energy here is DFT's, but which sites a saddle joins, and the stability of each point in other directions, rest on that corrected potential.", "left_out": "The energies have no zero-point or thermal part, and no spin–orbit coupling. The cell is neutral, and the surface has no defects but those named."}, "known_errors": ["Against 5 measured barriers along steps, r²SCAN+rVV10's median error is 35% (0.27 eV), and against 10 measured Ehrlich–Schwoebel barriers it is 0.15 eV (120% of their mean size), with 0.68 eV the worst. PBEsol's are 39% and 136%, and RPBE's 30% and 98%. Always guessing the median measured value would err by 18% and 0.05 eV (44%), so both miss our marks. It was noticed afterwards that one measured descent probably counts from a trap at the step's brink. Counted so, r²SCAN+rVV10's median error falls to 0.10 eV (85%), which still misses. Real steps have kinks, at which descent can be easier. On flat faces, mostly of metals, r²SCAN+rVV10's barriers have a median error of 26% against 87 measurements, which misses our mark of 20%.", "Against 26 measured adsorption energies of metal atoms, nearly all on metals, r²SCAN+rVV10's median error is 26% (0.53 eV; always guessing the measured median gives 15%), and it binds too strongly in 21. That misses our mark of 10%.", "A harder search from other starts, begun on another potential, was made for 7 random cases of this sort (1 slower one had not ended, and may do worse). It changed none of 27 barriers by over 0.03 eV, and 1 more had a value in only one of the searches. Rearranged structures are only met by chance, and it met one over 0.1 eV below the usual search's lowest in none of those cases.", "In 4 random cases at steps, one more layer with a finer k-mesh and more vacuum changed barriers by a mean of 0.02 eV (4% of their mean size) and at most 0.05 eV, and adsorption energies by a mean of 0.01 eV (1% or less of their mean size) and at most 0.01 eV. It changed one case's Ehrlich–Schwoebel barriers by more, from +0.09 to -0.06 eV by a hop, and from -0.07 to -0.16 by exchange. Wider terraces weren't tried. "], "meanings": "An adsorption energy is from the clean slab and the free atom, and is negative where the atom binds. The terrace's hop runs along the step, between the first and second rows behind the edge's own. A barrier for descending counts from the lowest site at the brink, or from the terrace's if the brink has none. An Ehrlich–Schwoebel barrier is the descent's saddle less that of the terrace's hop. In an exchange the adatom takes the place of an atom of the edge, and pushes it out to the step's foot. Exchange on the terrace and along the foot isn't covered, though on some (100) faces it is the terrace's easier move.", "energies_eV": {"barrier for hopping along the step's foot": {"r²SCAN+rVV10": 0.798, "PBEsol": 0.83, "RPBE": 0.713}, "barrier for descending by a hop": {"r²SCAN+rVV10": 0.506, "PBEsol": 0.507, "RPBE": 0.451}, "Ehrlich–Schwoebel barrier, by a hop": {"r²SCAN+rVV10": -0.027, "PBEsol": -0.006, "RPBE": -0.038}, "barrier for descending by exchange": {"r²SCAN+rVV10": 0.526, "PBEsol": 0.556, "RPBE": 0.565}, "Ehrlich–Schwoebel barrier, by exchange": {"r²SCAN+rVV10": -0.007, "PBEsol": 0.044, "RPBE": 0.076}, "energy at the step's foot, from the terrace": {"r²SCAN+rVV10": -0.792, "PBEsol": -0.826, "RPBE": -0.574}, "adsorption energy at the step's foot": {"r²SCAN+rVV10": -7.576, "PBEsol": -8.366, "RPBE": -6.681}}, "agreement_between_methods": ["The barrier for hopping along the step's foot spans 0.117 eV among these 3 methods, or 15% of their mean size.", "The adsorption energy at the step's foot spans 1.685 eV among these 3 methods, or 22% of their mean size.", "Of descent by a hop and descent by exchange, descent by a hop is lower in r²SCAN+rVV10, PBEsol and RPBE."], "rates_per_second": {"about": "At 25, 100, 250 and 400 °C, for crossing one copy of that saddle from the site that its barrier counts from, by transition-state theory with no tunnelling or recrossing. Every method takes r²SCAN+rVV10's prefactors, which treat the adatom alone, on a held slab, as a quantum harmonic oscillator. The prefactors haven't been checked against measurements, and an error of 0.1 eV in a barrier changes a rate 49-fold at 25 °C and 5.6-fold at 400 °C.", "hopping on the terrace": {"prefactor": "2.7e12, 2.7e12, 2.7e12, 2.7e12 (from vibrations of 2.8, 2.9 and 5.4 THz at the site, and 3.2 and 5.1 THz across the saddle)", "r²SCAN+rVV10": "4.8e1, 7.0e3, 2.0e6, 4.7e7", "PBEsol": "3.4e1, 5.3e3, 1.7e6, 4.0e7", "RPBE": "2.2e2, 2.3e4, 4.8e6, 9.2e7", "fastest_over_slowest": "6.5, 4.4, 2.9, 2.3"}, "hopping along the step's foot": {"prefactor": "1.2e12, 1.3e12, 1.3e12, 1.3e12 (from vibrations of 2.0, 2.6 and 4.5 THz at the site, and 4.0 and 4.6 THz across the saddle)", "r²SCAN+rVV10": "4.1e-2, 2.1e1, 2.6e4, 1.3e6", "PBEsol": "1.2e-2, 7.7e0, 1.3e4, 7.7e5", "RPBE": "1.1e0, 2.9e2, 1.7e5, 5.8e6", "fastest_over_slowest": "95, 38, 13, 7.5"}, "descending by a hop": {"prefactor": "2.7e12, 2.7e12, 2.7e12, 2.7e12 (from vibrations of 2.6, 2.9 and 5.4 THz at the site, and 3.0 and 5.0 THz across the saddle)", "r²SCAN+rVV10": "7.5e3, 3.9e5, 3.6e7, 4.3e8", "PBEsol": "7.2e3, 3.8e5, 3.5e7, 4.3e8", "RPBE": "6.4e4, 2.2e6, 1.2e8, 1.1e9", "fastest_over_slowest": "8.8, 5.7, 3.5, 2.6"}, "descending by exchange": {"prefactor": "2.7e12, 2.7e12, 2.7e12, 2.7e12 (assumed to be that for hopping on the terrace, so these rates may be tenfold off or more)", "r²SCAN+rVV10": "3.5e3, 2.1e5, 2.3e7, 3.1e8", "PBEsol": "1.1e3, 8.4e4, 1.2e7, 1.9e8", "RPBE": "7.7e2, 6.3e4, 9.8e6, 1.6e8", "fastest_over_slowest": "4.6, 3.4, 2.4, 2"}}, "sites_and_saddles_in_r²SCAN+rVV10": {"terrace site": {"nearest_neighbours_A": "3 Re at 2.44", "distance_beyond_the_edge's_row_A": -3.86, "height_over_the_edge's_row_A": 1.94, "most_displaced_atom_of_the_slab": "Re, by 0.15 Å", "adatom's_Bader_charge_e": -0.6, "adatom's_Hirshfeld_moment_muB": 0.0, "change_in_the_work_function_eV": -0.22, "atoms_around_the_adatom_A": "Ir 0.00 0.00 0.00; Re 0.00 2.03 -1.36; Re -1.45 -0.39 -1.93; Re 1.45 -0.39 -1.93; Re 0.00 -2.66 -2.57; Re -2.77 1.97 -1.50; Re 2.78 1.97 -1.50; Re 0.00 0.90 -3.80"}, "saddle on the terrace": {"nearest_neighbours_A": "1 Re at 2.39, 1 Re at 2.41, 1 Re at 2.80", "distance_beyond_the_edge's_row_A": -3.37, "height_over_the_edge's_row_A": 1.94, "most_displaced_atom_of_the_slab": "Re, by 0.21 Å", "adatom's_Bader_charge_e": -0.63, "adatom's_Hirshfeld_moment_muB": 0.0, "change_in_the_work_function_eV": -0.22, "adatom's_rough_share_of_the_motion_along_the_path": 0.85, "atoms_around_the_adatom_A": "Ir 0.00 0.00 0.00; Re -0.93 1.62 -1.48; Re 0.67 -0.95 -2.11; Re 1.92 1.43 -1.44; Re -2.17 -0.80 -2.09; Re 0.52 3.77 -1.14; Re -0.81 0.43 -3.93; Re 3.35 -0.81 -2.16"}, "site at the brink": {"energy_over_the_terrace_site_eV": 0.103, "nearest_neighbours_A": "2 Re at 2.43, 1 Re at 2.48", "distance_beyond_the_edge's_row_A": -1.43, "height_over_the_edge's_row_A": 1.91, "most_displaced_atom_of_the_slab": "Re, by 0.14 Å", "adatom's_Bader_charge_e": -0.61, "adatom's_Hirshfeld_moment_muB": 0.0, "change_in_the_work_function_eV": -0.18, "atoms_around_the_adatom_A": "Ir 0.00 0.00 0.00; Re -1.45 -0.47 -1.89; Re 1.45 -0.47 -1.89; Re 0.00 1.95 -1.54; Re 2.79 1.81 -1.53; Re -2.79 1.81 -1.53; Re 0.00 -2.72 -2.55; Re 0.00 0.86 -3.79"}, "saddle of the descent by a hop": {"energy_over_the_terrace_site_eV": 0.609, "nearest_neighbours_A": "1 Re at 2.40, 1 Re at 2.42, 1 Re at 2.81", "distance_beyond_the_edge's_row_A": -0.88, "height_over_the_edge's_row_A": 1.88, "most_displaced_atom_of_the_slab": "Re, by 0.24 Å", "adatom's_Bader_charge_e": -0.65, "adatom's_Hirshfeld_moment_muB": 0.4, "cell's_moment_muB": 0.7, "change_in_the_work_function_eV": -0.15, "adatom's_rough_share_of_the_motion_along_the_path": 0.79, "atoms_around_the_adatom_A": "Ir 0.00 0.00 0.00; Re 0.85 1.49 -1.68; Re -0.72 -1.09 -2.05; Re -2.07 1.13 -1.51; Re 2.08 -0.93 -2.03; Re 0.72 0.34 -3.90; Re 3.55 1.30 -1.61; Re -3.44 -0.96 -2.12"}, "saddle of the descent by exchange": {"energy_over_the_terrace_site_eV": 0.629, "nearest_neighbours_A": "1 Re at 2.42, 2 Re at 2.49", "distance_beyond_the_edge's_row_A": -0.76, "height_over_the_edge's_row_A": 1.48, "most_displaced_atom_of_the_slab": "Re, by 0.98 Å, with its neighbours 2 Re at 2.40, 1 Ir at 2.42 Å", "adatom's_Bader_charge_e": -0.7, "adatom's_Hirshfeld_moment_muB": 0.0, "change_in_the_work_function_eV": -0.06, "adatom's_rough_share_of_the_motion_along_the_path": 0.38, "atoms_around_the_adatom_A": "Ir 0.00 0.00 0.00; Re 0.00 2.05 -1.28; Re 1.38 -1.21 -1.67; Re -1.38 -1.21 -1.67; Re -2.82 1.01 -1.22; Re 2.82 1.01 -1.22; Re 0.00 0.16 -3.51; Re 0.00 -3.46 -2.29"}, "site at the step's foot": {"energy_over_the_terrace_site_eV": -0.792, "nearest_neighbours_A": "1 Re at 2.57, 2 Re at 2.59, 2 Re at 2.67", "distance_beyond_the_edge's_row_A": 2.42, "height_over_the_edge's_row_A": -0.09, "most_displaced_atom_of_the_slab": "Re, by 0.19 Å", "adatom's_Bader_charge_e": -0.68, "adatom's_Hirshfeld_moment_muB": 0.0, "change_in_the_work_function_eV": -0.03, "atoms_around_the_adatom_A": "Ir 0.00 0.00 0.00; Re 0.00 -1.04 -2.35; Re 1.41 1.33 -1.71; Re -1.41 1.33 -1.71; Re -1.40 -2.22 -0.47; Re 1.40 -2.22 -0.47; Re -2.77 -0.98 -2.20; Re 2.77 -0.98 -2.20; Re 0.00 3.66 -1.30; Re 0.00 1.05 -4.00"}, "saddle along the step's foot": {"energy_over_the_terrace_site_eV": 0.005, "nearest_neighbours_A": "1 Re at 2.41, 1 Re at 2.45, 2 Re at 2.78", "distance_beyond_the_edge's_row_A": 2.25, "height_over_the_edge's_row_A": 0.08, "most_displaced_atom_of_the_slab": "Re, by 0.16 Å", "adatom's_Bader_charge_e": -0.56, "adatom's_Hirshfeld_moment_muB": 0.0, "change_in_the_work_function_eV": -0.05, "adatom's_rough_share_of_the_motion_along_the_path": 0.88, "atoms_around_the_adatom_A": "Ir 0.00 0.00 0.00; Re 0.00 -2.33 -0.60; Re 0.00 1.58 -1.87; Re -1.36 -0.77 -2.30; Re 1.36 -0.77 -2.30; Re 2.78 -2.13 -0.55; Re -2.78 -2.13 -0.55; Re 2.75 1.57 -1.96; Re -2.75 1.57 -1.96"}}, "clean_surface": {"work_function_eV": {"r²SCAN+rVV10": 4.77, "PBEsol": 4.76, "RPBE": 4.51}}, "free_atom": {"moment_muB": {"r²SCAN+rVV10": 3.0, "PBEsol": 3.0, "RPBE": 3.0}}, "run_times": ["r²SCAN+rVV10 relaxation of a bulk metal in the DFT code (2 atoms): 15 s on 8 vCPUs (AMD EPYC).", "r²SCAN+rVV10 relaxation of a clean slab (108 atoms): 2,513 s on 16 vCPUs (AMD EPYC 9755).", "search for sites and paths on the learned potential PET-MAD-S v1.6.0 (109 atoms): 959 s on 8 vCPUs (AMD EPYC).", "r²SCAN+rVV10 single points that steer the search in the DFT code, 6 runs (109 atoms): 29 to 40 s each on one H100.", "search for sites and paths on the learned potential PET-MAD-S v1.6.0, corrected to the DFT points so far, 2 runs (109 atoms): 661 to 1,163 s each on 8 vCPUs (AMD EPYC).", "r²SCAN+rVV10 points that settle a minimum, and its search for lower states, in the DFT code, 3 runs (109 atoms): 85 to 103 s each on one H100.", "r²SCAN+rVV10 points that settle a saddle, and its search for lower states, in the DFT code, 5 runs (109 atoms): 111 to 154 s each on one H100.", "r²SCAN+rVV10 single point of a clean slab, with the search for lower states, in the DFT code (108 atoms): 59 s on one H100.", "r²SCAN+rVV10 states of a free atom in the DFT code (1 atoms): 242 s on 8 vCPUs (AMD EPYC).", "r²SCAN+rVV10 single points for the adatom's vibrations in the DFT code, 6 runs (109 atoms): 35 to 91 s each on one H100.", "PBEsol relaxation of a bulk metal in the DFT code (2 atoms): 9 s on 8 vCPUs (AMD EPYC).", "PBEsol relaxation of a clean slab, 2 runs (108 atoms): 116 to 790 s each on 16 vCPUs (AMD EPYC, AMD EPYC 9755).", "PBEsol single point of a clean slab, with the search for lower states, in the DFT code (108 atoms): 512 s on 16 vCPUs (AMD EPYC).", "PBEsol states of a free atom in the DFT code (1 atoms): 30 s on 8 vCPUs (AMD EPYC).", "PBEsol points that settle a minimum, and its search for lower states, in the DFT code, 3 runs (109 atoms): 45 to 57 s each on one H100.", "PBEsol points that settle a saddle, and its search for lower states, in the DFT code, 5 runs (109 atoms): 51 to 68 s each on one H100.", "RPBE relaxation of a bulk metal in the DFT code (2 atoms): 8 s on 8 vCPUs (AMD EPYC).", "RPBE relaxation of a clean slab, 2 runs (108 atoms): 121 to 845 s each on 16 vCPUs (AMD EPYC, AMD EPYC 9755).", "RPBE single point of a clean slab, with the search for lower states, in the DFT code (108 atoms): 647 s on 16 vCPUs (AMD EPYC).", "RPBE states of a free atom in the DFT code (1 atoms): 49 s on 8 vCPUs (AMD EPYC).", "RPBE points that settle a minimum, and its search for lower states, in the DFT code, 3 runs (109 atoms): 42 to 57 s each on one H100.", "RPBE points that settle a saddle, and its search for lower states, in the DFT code, 5 runs (109 atoms): 59 to 107 s each on one H100."]}